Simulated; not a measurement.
{"material": "amorphous Nb₇₀Ge₃₀", "nominal_atomic_percent": {"Ge": 30.0, "Nb": 70.0}, "how_its_cells_were_made": "The learned potential PET-MAD-S 1.6 cooled 6 melts of about 100 atoms (starting temperature 2200 to 2500 K) at 17 to 20 K/ps, with its pressure corrected to DFT's, to 45% of their starting temperature, and then to 300 K in a few ps. VASP, in r²SCAN at one k-point, without spin, then relaxed each glass's atoms and volume at 0 K. So fast a quench leaves more disorder than a real glass has, and the composition may really crystallise or unmix.", "cells": 6, "density": {"method": "The volume that VASP's r²SCAN gave after the learned potential's quench.", "known_error": "Against 31 measured amorphous metals it was 3% high on average, and its root-mean-square error in a change was 9%.", "g_per_cm3": 8.22}, "resistivity": {"method": "Calculated by the Kubo–Greenwood formula, in r²SCAN without spin, by our plane-wave PAW DFT code, at 500 eV on a shifted 3×3×3 mesh. The formula's delta function is broadened to a half-width of 0.1 eV at 1/e of its height. The cells' conductivities are averaged over the axes and then over the cells. The structure is VASP's relaxed one, with no thermal motion, so the temperature enters only by the Fermi function. Spin–orbit coupling, localisation beyond the cell, and a real sample's impurities, voids and surfaces are left out.", "known_error": "It narrowly missed our bar on 93 measured amorphous metals with under 40% of Mn, Fe and Co. It was about 10% low on average, and the root-mean-square error of the logarithm was 26% (32% among films), against 53% for one constant. By a split made afterwards, the 71 that are based on transition metals give 21% against 28%, with 83% of clearly different pairs in the right order, where our bar is 85%. All ten that measure over 300 µΩ cm came out at 0.4 to 0.7 of that. Only one of the 93 held nitrogen, and none was a boride or phosphide of an early transition metal.", "numerical_tests": "In tests on other cells, a 4×4×4 mesh moved seven resistivities by −2 to +7%. In PBEsol, 200 atoms moved three glasses' by about 1%, and raised a better conductor's by 19%. Our own sum on VASP's matrix elements agreed within 3% in three cells, in r²SCAN and PBEsol.", "cautions": ["Some of these results are doubtful; see the notes after them."], "at_300_k_microohm_cm": 174.0, "its_standard_error_over_the_cells": 4.0, "by_cell_microohm_cm": {"1": 180.0, "2": 174.0, "3": 164.0, "4": 183.0, "5": 161.0, "6": 186.0}, "at_other_broadenings_microohm_cm": {"0.05 eV": 178.0, "0.2 eV": 173.0, "0.4 eV": 165.0}, "notes_on_the_results": {"cautions": ["In cells 1 and 6, the program found no broadening at which the conductivity is level at 300 K.", "Among the checked alloys that were calculated at 100 to 200 µΩ cm, one constant did as well as this method (22%), so a small difference from another such alloy may not be real."]}}, "thermal_conductivity": {"method": "The electrons' part is from the same Kubo–Greenwood sums, in r²SCAN without spin, by our plane-wave PAW DFT code. The vibrations' part is by the harmonic theory of Allen and Feldman, in r²SCAN without spin, by our plane-wave PAW DFT code. That relaxed the atoms of cells 1 and 2 again, and found the force constants by perturbation theory, at 500 eV and Γ with the levels smeared by 0.2 eV. They were interpolated to 4×4×4 wavevectors, and the theory's delta function was given a standard deviation of 0.56 meV. The structure is frozen at every temperature. Anharmonicity and the long free paths of sound waves are left out.", "known_error": "It failed our check on 17 totals from laboratories, with a root-mean-square error of the logarithm of 44%, against 42% for a guess from one resistivity for all. Without one paper's three Fe–Sn films, whose values are indirect, those are 27 and 39%. By a split made afterwards, the seven non-magnetic ones, all bulk glasses of Zr or Pd, give 9 and 15%, but are too few to judge by. The electrons' part has the resistivity's error. In five non-magnetic glasses the vibrations' part was 0.4 to 0.8 of what the measured total leaves after the Wiedemann–Franz law. Only room temperature was compared.", "total_at_300_k_w_per_m_k": 4.92, "electrons_part_at_300_k_w_per_m_k": 4.23, "their_lorenz_number_v2_per_k2": 2.45e-08, "vibrations_part_at_300_k_w_per_m_k": 0.69, "total_by_temperature_w_per_m_k": {"100 K": 1.92, "150 K": 2.72, "200 K": 3.46, "250 K": 4.19, "300 K": 4.92, "400 K": 6.38, "500 K": 7.86, "600 K": 9.36}}, "thermopower": {"method": "The same Kubo–Greenwood sums, in r²SCAN without spin, by our plane-wave PAW DFT code.", "known_error": "It isn't converged in the mesh or the broadening, and halving or doubling that flipped its sign in about a third of 270 alloys. In three papers' nine glasses, eight of them based on Ca or Ga, its sign was right, and its root-mean-square error was 4 µV/K, against 6 for guessing zero. It didn't follow their changes with composition.", "at_300_k_microvolt_per_k": 0.7, "its_standard_error_over_the_cells": 2.0, "at_other_broadenings_microvolt_per_k": {"0.05 eV": 1.7, "0.2 eV": -0.1}}, "density_of_states": {"method": "Our sums over the same levels, in r²SCAN without spin, by our plane-wave PAW DFT code, each broadened by exp(−x²/s²) with s = 0.15 eV, and counting both spins.", "known_error": "It wasn't checked against measurements. A measured Sommerfeld coefficient is larger than the bare one, by the electrons' coupling to vibrations and spins.", "at_the_fermi_level_per_ev_and_atom": 0.61, "bare_sommerfeld_coefficient_mj_per_k2_and_mole_of_atoms": 1.4, "by_depth_below_the_fermi_level_per_ev_and_atom": {"0.5 eV": 0.76, "1 eV": 0.93, "1.5 eV": 1.06, "2 eV": 1.04, "2.5 eV": 0.87, "3 eV": 0.73, "3.5 eV": 0.71, "4 eV": 0.58, "4.5 eV": 0.48, "5 eV": 0.47, "5.5 eV": 0.27, "6 eV": 0.0, "6.5 eV": 0.0, "7 eV": 0.0, "7.5 eV": 0.0, "8 eV": 0.0}}, "thermodynamics": {"method": "Our harmonic sums over the modes of cells 1 and 2, in r²SCAN without spin, by our plane-wave PAW DFT code, at constant volume and with no part for electrons or spins.", "known_error": "They weren't checked against measurements. They leave out anharmonicity, expansion, the glass transition and the configurational entropy.", "heat_capacity_j_per_g_k": {"100 K": 0.176, "150 K": 0.226, "200 K": 0.25, "250 K": 0.262, "300 K": 0.269, "400 K": 0.277, "500 K": 0.281, "600 K": 0.283}, "vibrational_entropy_at_300_k_j_per_k_and_mole_of_atoms": 32.8, "zero_point_energy_mev_per_atom": 32.2}, "run_times": ["r²SCAN ground state and Kubo–Greenwood sums in our DFT code, 6 runs (100 atoms): 264 to 323 s each on 16 vCPUs (AMD EPYC).", "r²SCAN relaxation, perturbation theory and Allen–Feldman sums in our DFT code, 2 runs (100 atoms): 828 to 845 s each on 16 vCPUs (AMD EPYC)."]}